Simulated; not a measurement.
{"formula": "La4IrAg3", "space_group": "P4/mmm", "property": "electric field gradients and quadrupole couplings", "method": {"name": "r²SCAN", "program": "dft", "known_error": "In our tests on 74 crystals, 83 quadrupole couplings of various elements lay typically 10% from the measured ones, and within 25% four times in five, though small ones can be far off."}, "notes": ["Spin–orbit coupling is left out, which can move the gradients at and beside Ir. In our tests it moved some heavy elements' by next to nothing, and Bi's in Bi₂Se₃ by over half."], "caution": "Some of these results are doubtful; see the notes after them.", "values": {"sites": null}, "structure": {"cell": {"a": 3.711, "c": 15.371}, "sites": [["La", "2g", 0, 0, 0.1083], ["La", "2g", 0, 0, 0.3708], ["Ir", "1c", 0.5, 0.5, 0], ["Ag", "1d", 0.5, 0.5, 0.5], ["Ag", "2h", 0.5, 0.5, 0.2454]], "relaxed_in": "r²SCAN", "starting_structure": "a calculated one from the Alexandria database"}, "ground_state": {"method": "r²SCAN", "program": "dft", "energy_above_hull_meV_per_atom": 65, "magnetic_order": "none"}, "notes_on_the_results": {"notes": ["The gradients are for atoms at rest. Vzz is the tensor's principal value of largest size, in 10²¹ V/m², and η its asymmetry. C_Q is the size of eQVzz/h, for ¹⁹¹Ir, which has spin 3/2 and Q = +816 mb (Stone, IAEA, INDC(NDS)-0833, 2021). A site's number counts its element's sites in the structure's order. None is given as a value, since a gradient at Ir didn't settle.", "The gradient at Ir didn't settle, since its Vzz of about −1.78 changes by 0.55 on a coarser mesh of k-points.", "Vzz at other sites: La1 +3.11, La2 −5.34, Ag1 −1.21, Ag2 +0.70.", "At another element's site that isn't called unsure, a coarser mesh of k-points may change the gradient by up to a quarter, or by 0.04 × 10²¹ V/m² where it is small."]}, "run_times": {"this_property": ["r²SCAN single point with electric field gradients (8 atoms, 1,936 k-points, 800 eV cutoff): 60 s on 16 vCPUs (AMD EPYC).", "r²SCAN single point with electric field gradients (8 atoms, 864 k-points, 800 eV cutoff): 91 s on 4 vCPUs (AMD EPYC).", "Together these used 22 vCPU-minutes."]}}